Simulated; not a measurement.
{"formula": "Hf2InAl", "space_group": "P4/mmm", "property": "relaxed structure and formation energy", "method": {"name": "r²SCAN", "program": "dft", "known_error": "On alloys and other crystals with few anions or none in our tests, it missed measured formation enthalpies by 0.05 eV per atom and volumes by 1.5% on average. Its competing phases and elements may have used any of our builds. Put on one zero, their energies agreed within 0.13 meV per atom in nine of ten, but about one magnetic run in fifty ended in another state."}, "notes": ["A learned potential took the relaxation's first steps, and DFT finished it. No distortion of lower symmetry was looked for, except any that an order of spins or orbitals brings, so the crystal may be unstable against one.", "The values with spin–orbit coupling rest on a further run, with no atom moved. All the others leave it out.", "The hull is built from a list of measured and predicted phases of these elements, in the same method. Most of those were relaxed by a learned potential and then loosely by DFT, which in a few left the potential's cell as it was.", "In our tests the cohesive energies of 22 transition metals missed by 0.4 eV per atom on average, and a compound carries its elements' errors in proportion.", "The states at the Fermi level are averaged over about 0.1 eV.", "The formation energy is relative to hcp Hf, tetragonal In and fcc Al.", "Our list of phases has no other structure of this formula, so none was compared."], "structure": {"cell": {"a": 3.034, "c": 8.667}, "sites": [["Hf", "2g", 0, 0, 0.2702], ["In", "1c", 0.5, 0.5, 0], ["Al", "1d", 0.5, 0.5, 0.5]], "relaxed_in": "r²SCAN", "before_relaxation": {"source": "a calculated one from the Alexandria database", "space_group": "P4/mmm", "cell": {"a": 3.045, "c": 8.738}, "sites": [["Hf", "2g", 0, 0, 0.2717], ["In", "1c", 0.5, 0.5, 0], ["Al", "1d", 0.5, 0.5, 0.5]]}}, "values": {"formation_energy_eV_per_atom": -0.34, "energy_above_hull_meV_per_atom": 26, "cohesive_energy_eV_per_atom": 5.02, "band_gap_eV": 0.0, "states_at_fermi_level_per_eV_per_atom": 0.68, "unenhanced_sommerfeld_coefficient_mJ_per_K2_per_mol_of_atoms": 1.59, "density_g_per_cm3": 10.38, "volume_Å3_per_atom": 19.94, "magnetic_order": "none", "formation_energy_with_spin_orbit_eV_per_atom": -0.341, "band_gap_with_spin_orbit_eV": 0.0, "states_at_fermi_level_with_spin_orbit_per_eV_per_atom": 0.69, "dimensions_of_bonding": 3, "is_polar": false, "nearest_neighbours_Å": {"Hf–Al": 2.93, "In–In": 3.03}, "neighbours": {"Hf": "4 Al at 2.93 Å, 4 Hf at 3.03 Å and 4 In at 3.18 Å [cuboctahedron]", "In": "4 In at 3.03 Å and 8 Hf at 3.18 Å [cuboctahedron]", "Al": "8 Hf at 2.93 Å and 4 Al at 3.03 Å [cuboctahedron]"}, "lowest_mixture_of_other_formulas": [{"formula": "Hf4Al3", "space_group": "P6/mmm", "share_of_atoms": 0.583, "formation_energy_eV_per_atom": -0.446, "structure_is_from": "the Materials Project"}, {"formula": "HfIn", "space_group": "P4/mmm", "share_of_atoms": 0.222, "formation_energy_eV_per_atom": -0.257, "structure_is_by_analogy": true}, {"formula": "Hf2In5", "space_group": "P4/mbm", "share_of_atoms": 0.194, "formation_energy_eV_per_atom": -0.251, "structure_is_from": "the Materials Project"}], "energy_above_that_mixture_meV_per_atom": 26}, "notes_on_the_results": {"notes": ["No lower state came from starting with parallel or opposed spins."]}, "run_times": {"relaxation_and_ground_state": ["The learned potential PET-MAD, first guess at the structure, which DFT may not use (4 atoms): 11 s on 4 vCPUs (Intel Xeon).", "r²SCAN single point, 16 runs: from 7 s (4 atoms, 384 k-points, light settings) to 15 s (8 atoms, 196 k-points, spin-polarised, light settings) on 4 vCPUs (AMD EPYC), summing to 3.1 min.", "r²SCAN relaxation (4 atoms, 432 k-points, 5 steps): 12 s on 4 vCPUs (AMD EPYC).", "r²SCAN relaxation (4 atoms, 2,560 k-points, 4 steps): 11 s on 16 vCPUs (AMD EPYC).", "r²SCAN single point with band energies (4 atoms, 588 k-points, bands at 247 k-points): 13 s on 4 vCPUs (AMD EPYC).", "r²SCAN single point with density of states (4 atoms, 2,000 k-points): 22 s on 4 vCPUs (AMD EPYC).", "r²SCAN+SOC single point with density of states (4 atoms, 2,000 k-points): 18 s on 16 vCPUs (AMD EPYC).", "Together these used 24 vCPU-minutes."]}}